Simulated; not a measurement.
{"formula": "Ca2LaYTe4", "space_group": "P2/m", "property": "relaxed structure and formation energy", "method": {"name": "r²SCAN+rVV10", "program": "dft"}, "notes": ["A learned potential took the relaxation's first steps, and DFT finished it. No distortion of lower symmetry was looked for, except any that an order of spins or orbitals brings, so the crystal may be unstable against one.", "The values with spin–orbit coupling rest on a further run, with no atom moved. All the others leave it out.", "The hull is built from a list of measured and predicted phases of these elements, in the same method. Most of those were relaxed by a learned potential and then loosely by DFT, which in a few left the potential's cell as it was.", "In our tests the cohesive energies of 22 transition metals missed by 0.4 eV per atom on average, and a compound carries its elements' errors in proportion.", "The states at the Fermi level are averaged over about 0.1 eV.", "A label such as Ca1 counts that element's sites, in the structure's order.", "Through its 6 Te, Ca1 shares edges with 6 Ca, 4 La and 2 Y, and corners with 6 Y. Through its 6 Te, Ca2 shares edges with 6 Ca, 2 La and 4 Y, and corners with 6 La. Through its 6 Te, La shares edges with 6 Ca, 2 La and 4 Y, and corners with 6 Ca. Through its 6 Te, Y shares edges with 6 Ca, 4 La and 2 Y, and corners with 6 Ca.", "The formation energy is relative to fcc Ca, double hcp La, hcp Y (ferromagnetic in r²SCAN+rVV10, unlike the real metal; the moments lower that metal by about 40 meV per Y atom) and trigonal Te.", "Our list of phases has no other structure of this formula, so none was compared."], "structure": {"cell": {"a": 7.691, "b": 4.427, "c": 7.808, "beta": 109.05}, "sites": [["Ca", "1a", 0, 0, 0], ["Ca", "1e", 0.5, 0.5, 0], ["La", "1f", 0, 0.5, 0.5], ["Y", "1g", 0.5, 0, 0.5], ["Te", "2m", 0.2606, 0, 0.7565], ["Te", "2n", 0.2579, 0.5, 0.2496]], "relaxed_in": "r²SCAN+rVV10", "before_relaxation": {"source": "a calculated one from the Alexandria database", "space_group": "P2/m", "cell": {"a": 7.726, "b": 4.456, "c": 7.866, "beta": 109.08}, "sites": [["Ca", "1a", 0, 0, 0], ["Ca", "1e", 0.5, 0.5, 0], ["La", "1f", 0, 0.5, 0.5], ["Y", "1g", 0.5, 0, 0.5], ["Te", "2m", 0.2599, 0, 0.7553], ["Te", "2n", 0.2577, 0.5, 0.2504]]}}, "values": {"formation_energy_eV_per_atom": -1.776, "energy_above_hull_meV_per_atom": 43, "cohesive_energy_eV_per_atom": 4.65, "band_gap_eV": 0.0, "states_at_fermi_level_per_eV_per_atom": 0.46, "unenhanced_sommerfeld_coefficient_mJ_per_K2_per_mol_of_atoms": 1.08, "density_g_per_cm3": 5.41, "volume_Å3_per_atom": 31.41, "magnetic_order": "none", "formation_energy_with_spin_orbit_eV_per_atom": -1.768, "band_gap_with_spin_orbit_eV": 0.0, "states_at_fermi_level_with_spin_orbit_per_eV_per_atom": 0.46, "dimensions_of_bonding": 3, "is_polar": false, "nearest_neighbours_Å": {"Ca–Te": 3.1, "Y–Te": 3.13, "La–Te": 3.21}, "neighbours": {"Ca1": "6 Te at 3.18 Å [CaTe₆ octahedron]", "Ca2": "6 Te at 3.10 Å [CaTe₆ octahedron]", "La": "6 Te at 3.21 Å [LaTe₆ octahedron]", "Y": "6 Te at 3.13 Å [YTe₆ octahedron]", "Te1": "3 Ca (2 at 3.10 and 1 at 3.18 Å), 1 Y at 3.13 Å and 2 La at 3.21 Å", "Te2": "3 Ca (1 at 3.10 and 2 at 3.18 Å), 2 Y at 3.13 Å and 1 La at 3.21 Å"}, "lowest_mixture_of_other_formulas": [{"formula": "CaTe", "space_group": "Fm-3m", "share_of_atoms": 0.5, "formation_energy_eV_per_atom": -1.927, "structure_is_from": "the Materials Project"}, {"formula": "LaTe", "space_group": "Fm-3m", "share_of_atoms": 0.25, "formation_energy_eV_per_atom": -1.842, "structure_is_from": "the Materials Project"}, {"formula": "YTe", "space_group": "P6_3/mmc", "share_of_atoms": 0.25, "formation_energy_eV_per_atom": -1.578, "structure_is_by_analogy": true}], "energy_above_that_mixture_meV_per_atom": 43}, "notes_on_the_results": {"notes": ["The YTe in the mixture lies 35 meV per atom below a measured form, which is in space group Fm-3m (COD 9008769).", "No lower state came from starting with parallel or opposed spins."], "on_the_method": {"known_error": "On compounds with a large volume per atom in our tests, it missed measured formation enthalpies by 0.06 eV per atom and volumes by 1.7% on average. Its competing phases and elements may have used any of our builds. Put on one zero, their energies agreed within 0.13 meV per atom in nine of ten, but about one magnetic run in fifty ended in another state."}}, "run_times": {"relaxation_and_ground_state": ["The learned potential PET-MAD, first guess at the structure, which DFT may not use (8 atoms): 13 s on 4 vCPUs (AMD EPYC).", "r²SCAN+rVV10 single point, 5 runs (8 atoms): from 12 s (36 k-points, spin-polarised) to 13 s (140 k-points, light settings) on 4 vCPUs (AMD EPYC), summing to 62 s.", "r²SCAN+rVV10 single point, 8 runs: from 6 s to 16 s (both of those: 8 atoms, 120 k-points, spin-polarised, light settings) on 16 vCPUs, summing to 87 s.", "r²SCAN+rVV10 relaxation, 2 runs (8 atoms): 16 s (378 k-points, 4 steps) and 19 s (144 k-points, 5 steps) on 16 vCPUs (AMD EPYC).", "r²SCAN+rVV10 single point with band energies (8 atoms, 200 k-points, bands at 265 k-points): 12 s on 16 vCPUs (AMD EPYC).", "r²SCAN+rVV10 single point with density of states (8 atoms, 80 k-points, 640-point k-mesh for the density of states): 9 s on 16 vCPUs (AMD EPYC).", "r²SCAN+rVV10+SOC single point with density of states (8 atoms, 80 k-points, 640-point k-mesh for the density of states): 39 s on 16 vCPUs (AMD EPYC).", "Together these used 54 vCPU-minutes."]}}